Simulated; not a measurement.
{"material": "amorphous SiO₂/largely crystalline HfO₂ with an oxide layer of 75% Sr and 25% Ba", "family": "dipole layers between amorphous silica and largely crystalline hafnia", "design": {"dopant": "Ba", "codopant": "Sr", "share": 75}, "added_cations_1e14_per_cm2": {"Ba": 1.81, "Sr": 5.44}, "method": "Learned potentials made this structure. NEP89 quenched the two films, and PET-MAD relaxed them, and then, with every mass set to 25 u, melted the middle of the stack at 5000 K, held it at 3200 K for 4.5 ps, cooled it to 1400 K in 9 ps and then to 100 K, and relaxed it. r²SCAN at 500 eV (PAW, Γ point, dipole correction) then relaxed it for up to 12 steps, towards 0.12 eV/Å. Atoms tagged 0 stayed where the potentials put them, and those tagged 2 moved as one body. The undoped stacks' and crystalline oxides' values were calculated beforehand in the DFT code, with the same PAW files. A threshold shift is the vacuum step of a blank, which is the same stack with a layer of HfO₂, less this stack's.", "check_against_measurements": "This method missed its check: for six elements, differences between mean shifts were 0.32 V off, where 0.25 was allowed and predicting no change gives 0.44. That supports a large change's direction, and not its size. The other quantities are unchecked. No measured shift was compared for Ba. Measured with Sr alone, in other stacks: the most negative of five caps of unknown dose (Kirsch et al., Applied Physics Letters, 2008), whose shifts were 0.25 to 0.6 V in size (Sivasubramani et al., VLSI Symposium 2007).", "limits": "There is no silicon channel, gate metal or fixed charge, and the layer was put at the interface by hand. The potentials have no explicit long-range electrostatics. PET-MAD's energies favour large dipoles more than r²SCAN's do, so it probably exaggerates differences between layers. The slab's free faces can set its gap. The melt's height is fixed by an assumed volume for each oxide, which the added thickness mostly repeats.", "note": "This is one small glass. Its step scatters from glass to glass by 0.6 to 1.2 V, depending on the layer, so only the mean of many is a prediction. A state's shares are as the DFT code divides it among the atoms, and another division would give other shares.", "zero_of_the_shifts": "The blank only adds HfO₂ to HfO₂, which should shift nothing, yet its vacuum step lies 0.26 ± 0.05 V from that of the stack with no layer, for an unknown cause. So the zero of these shifts is unsure by about that much, and those from the blank were mostly more negative than the measured ones.", "threshold_shift_of_all_cells_V": {"mean": -1.08, "standard_error": 0.088, "cells": 127, "mean_from_the_stack_with_no_layer": -0.823}, "r2SCAN": {"vacuum_step_hafnia_less_silica_eV": 0.872, "slab_gap_eV": 2.555, "highest_filled_state_shares": {"Si": 0.0, "O": 0.91, "Hf": 0.01, "Sr": 0.06, "Ba": 0.03}, "lowest_empty_state_shares": {"Si": 0.29, "O": 0.69, "Hf": 0.0, "Sr": 0.01, "Ba": 0.01}, "threshold_shift_V": -2.477, "largest_force_left_eV_per_angstrom": 0.093, "dopants": {"Ba": {"effective_coordination_number": 4.0, "oxygen_bond_angstrom": 2.616, "share_of_its_oxygens_on_Si": 0.5, "share_of_its_oxygens_on_Hf": 0.38}, "Sr": {"effective_coordination_number": 5.39, "oxygen_bond_angstrom": 2.51, "share_of_its_oxygens_on_Si": 0.36, "share_of_its_oxygens_on_Hf": 0.59}}, "Si_O_Si_bridges": 44, "oxygens_on_one_Si": 7, "O_O_bonds": 0}, "structure_from_the_learned_potentials": {"cell_angstrom": [10.5, 10.5, 30.0], "elements": "Si Si O O Si O O Si O Si Si Si O O O O Si Si O O O O Si O O O O O Si O Si O O O O O Si O Si O Si O O O O O O O O O Si O Si Si Si Si O Si O O O O O Si Si O O O O O O Si O Hf O Hf O O O O O O O O O Hf O Hf Hf O O O O O O Hf Hf O Hf Hf O O O O O O Hf Hf O Hf Hf Hf O O Hf O Hf O O Hf O Hf O O Hf Hf O Hf O O O O O O Hf O O O O Hf O Hf O O O Sr O O O Ba O Sr Sr O Sr O Ba Sr Sr O", "tags": "0110000100011010001011010101101001010110101110000001011100011110110101012221211111212112122112121111211222211121222122222222121122211122112211111111111111111111", "positions_angstrom": [[4.136, 7.156, 6.65], [9.244, 0.42, 10.781], [8.395, 1.238, 11.871], [8.192, 3.64, 8.968], [0.783, 10.255, 6.302], [3.46, 0.611, 9.334], [5.888, 6.121, 8.868], [2.327, 6.274, 14.081], [10.328, 5.417, 8.246], [1.398, 2.364, 6.795], [1.23, 7.497, 6.221], [4.356, 6.148, 11.902], [8.75, 9.434, 11.076], [1.045, 3.868, 6.371], [2.316, 2.615, 10.293], [9.166, 0.664, 9.167], [3.33, 0.616, 7.726], [4.938, 7.411, 9.265], [5.751, 5.514, 12.374], [4.761, 0.127, 7.187], [7.64, 4.23, 11.328], [8.066, 5.602, 13.558], [5.347, 4.935, 7.846], [3.499, 0.659, 12.141], [4.253, 4.158, 8.755], [3.697, 10.478, 14.645], [7.31, 9.97, 7.403], [1.322, 6.586, 10.24], [8.925, 7.871, 11.0], [4.71, 5.647, 6.53], [8.911, 4.049, 10.362], [0.608, 2.029, 8.176], [0.932, 1.259, 5.666], [0.445, 0.709, 10.761], [3.703, 7.352, 8.208], [3.485, 4.938, 11.2], [5.804, 9.42, 7.471], [4.682, 2.543, 10.715], [7.371, 5.636, 12.157], [8.168, 1.87, 7.021], [0.716, 2.039, 9.826], [9.794, 10.191, 6.898], [5.984, 0.44, 13.085], [8.359, 9.987, 13.966], [1.287, 5.632, 12.821], [0.265, 6.257, 5.777], [1.03, 7.616, 7.85], [5.348, 8.243, 6.403], [2.071, 10.156, 7.32], [5.714, 8.797, 8.975], [7.937, 3.423, 7.394], [10.155, 3.026, 10.466], [8.584, 0.428, 7.645], [3.58, 1.353, 10.746], [3.734, 3.744, 10.199], [0.48, 6.216, 11.586], [6.418, 3.913, 7.218], [10.377, 4.962, 6.684], [2.784, 7.264, 5.793], [4.496, 7.32, 10.801], [10.13, 7.523, 12.074], [9.786, 5.335, 10.902], [1.924, 2.471, 18.596], [0.256, 6.779, 9.015], [4.484, 0.915, 13.605], [7.598, 7.009, 11.288], [2.973, 2.084, 7.097], [9.454, 7.594, 9.482], [0.846, 8.879, 5.45], [2.464, 5.057, 15.081], [8.918, 4.305, 6.44], [7.6, 0.764, 13.37], [3.533, 0.326, 24.485], [10.153, 7.324, 23.022], [6.019, 2.074, 22.722], [8.475, 5.55, 20.48], [6.016, 5.574, 22.729], [4.622, 7.35, 20.87], [7.116, 1.8, 19.126], [6.542, 7.355, 17.195], [4.626, 5.613, 18.934], [2.157, 0.334, 20.416], [0.767, 9.072, 22.73], [2.092, 7.324, 20.701], [0.765, 5.575, 22.735], [0.716, 7.317, 19.188], [9.721, 2.536, 18.744], [2.24, 2.075, 24.114], [5.716, 0.329, 18.85], [8.781, 3.823, 24.49], [8.742, 2.08, 22.526], [10.012, 0.354, 16.368], [9.471, 0.34, 20.764], [3.495, 2.081, 22.53], [5.946, 3.692, 17.103], [10.152, 3.824, 23.019], [3.189, 2.063, 20.357], [9.688, 5.627, 18.77], [8.178, 5.987, 17.237], [8.629, 2.22, 20.383], [6.017, 9.073, 22.727], [1.618, 7.565, 14.662], [9.925, 3.9, 20.902], [3.493, 9.072, 22.533], [3.531, 3.824, 24.488], [8.739, 5.573, 22.534], [2.239, 5.573, 24.119], [3.198, 9.091, 20.318], [2.086, 3.844, 20.732], [8.649, 8.943, 20.411], [2.238, 9.072, 24.117], [0.71, 3.904, 19.249], [8.781, 0.327, 24.48], [8.78, 7.324, 24.492], [7.488, 9.072, 24.114], [9.941, 7.251, 20.897], [10.156, 0.324, 23.013], [6.34, 3.823, 24.54], [3.49, 5.573, 22.532], [7.49, 2.075, 24.11], [3.53, 7.323, 24.487], [4.905, 0.325, 23.016], [6.342, 0.326, 24.54], [1.09, 3.822, 24.546], [3.262, 5.586, 20.416], [7.488, 5.573, 24.117], [7.067, 9.386, 19.317], [5.858, 3.792, 19.088], [1.092, 0.325, 24.54], [1.09, 7.326, 24.55], [6.34, 7.324, 24.542], [4.517, 2.089, 18.821], [7.099, 5.53, 18.947], [4.69, 0.296, 20.812], [4.902, 3.824, 23.015], [8.742, 9.07, 22.532], [4.609, 3.814, 20.839], [4.563, 8.974, 18.755], [0.768, 2.076, 22.727], [4.902, 7.322, 23.016], [7.372, 3.822, 20.639], [5.904, 7.342, 19.191], [7.382, 7.279, 20.641], [1.799, 5.578, 18.803], [9.332, 7.201, 16.293], [0.562, 0.328, 18.482], [6.005, 0.101, 16.937], [3.658, 6.702, 13.22], [8.517, 4.452, 16.137], [3.466, 3.028, 16.388], [4.496, 2.457, 14.035], [6.411, 3.957, 14.605], [10.118, 5.591, 14.784], [9.722, 8.698, 18.778], [8.145, 9.271, 16.415], [7.716, 2.063, 14.304], [0.518, 9.915, 14.342], [4.371, 8.868, 16.25], [8.242, 2.098, 16.71], [1.953, 8.76, 18.612]]}, "structure_after_r2SCAN": {"cell_angstrom": [10.5, 10.5, 30.0], "elements": "Si Si O O Si O O Si O Si Si Si O O O O Si Si O O O O Si O O O O O Si O Si O O O O O Si O Si O Si O O O O O O O O O Si O Si Si Si Si O Si O O O O O Si Si O O O O O O Si O Hf O Hf O O O O O O O O O Hf O Hf Hf O O O O O O Hf Hf O Hf Hf O O O O O O Hf Hf O Hf Hf Hf O O Hf O Hf O O Hf O Hf O O Hf Hf O Hf O O O O O O Hf O O O O Hf O Hf O O O Sr O O O Ba O Sr Sr O Sr O Ba Sr Sr O", "tags": "0110000100011010001011010101101001010110101110000001011100011110110101012221211111212112122112121111211222211121222122222222121122211122112211111111111111111111", "positions_angstrom": [[4.136, 7.156, 6.65], [9.225, 0.407, 10.785], [8.361, 1.228, 11.853], [8.192, 3.64, 8.968], [0.783, 10.255, 6.302], [3.46, 0.611, 9.334], [5.888, 6.121, 8.868], [2.226, 6.124, 14.078], [10.328, 5.417, 8.246], [1.398, 2.364, 6.795], [1.23, 7.497, 6.221], [4.284, 6.145, 11.894], [8.713, 9.422, 11.029], [1.045, 3.868, 6.371], [2.293, 2.606, 10.274], [9.166, 0.664, 9.167], [3.33, 0.616, 7.726], [4.938, 7.411, 9.265], [5.685, 5.522, 12.348], [4.761, 0.127, 7.187], [7.572, 4.234, 11.293], [8.009, 5.57, 13.53], [5.347, 4.935, 7.846], [3.437, 0.597, 12.106], [4.253, 4.158, 8.755], [3.656, 10.386, 14.598], [7.31, 9.97, 7.403], [1.29, 6.57, 10.255], [8.886, 7.858, 10.984], [4.71, 5.647, 6.53], [8.874, 4.027, 10.382], [0.608, 2.029, 8.176], [0.932, 1.259, 5.666], [0.422, 0.693, 10.756], [3.703, 7.352, 8.208], [3.437, 4.936, 11.163], [5.804, 9.42, 7.471], [4.658, 2.536, 10.72], [7.306, 5.63, 12.142], [8.168, 1.87, 7.021], [0.69, 2.028, 9.836], [9.794, 10.191, 6.898], [5.916, 0.388, 12.99], [8.257, 9.935, 13.898], [1.196, 5.53, 12.802], [0.265, 6.257, 5.777], [1.03, 7.616, 7.85], [5.348, 8.243, 6.403], [2.071, 10.156, 7.32], [5.714, 8.797, 8.975], [7.937, 3.423, 7.394], [10.124, 3.008, 10.475], [8.584, 0.428, 7.645], [3.562, 1.34, 10.75], [3.715, 3.732, 10.193], [0.427, 6.185, 11.591], [6.418, 3.913, 7.218], [10.377, 4.962, 6.684], [2.784, 7.264, 5.793], [4.46, 7.32, 10.792], [10.091, 7.509, 12.054], [9.742, 5.314, 10.892], [1.652, 2.379, 18.556], [0.256, 6.779, 9.015], [4.427, 0.836, 13.566], [7.555, 7.0, 11.265], [2.973, 2.084, 7.097], [9.437, 7.573, 9.469], [0.846, 8.879, 5.45], [2.382, 4.871, 15.018], [8.918, 4.305, 6.44], [7.516, 0.733, 13.334], [3.218, 0.236, 24.446], [9.838, 7.234, 22.982], [5.704, 1.984, 22.682], [8.191, 5.455, 20.439], [5.702, 5.483, 22.689], [4.33, 7.264, 20.816], [6.848, 1.67, 19.101], [6.302, 7.295, 17.137], [4.351, 5.519, 18.895], [1.863, 0.251, 20.407], [0.453, 8.982, 22.69], [1.801, 7.236, 20.666], [0.451, 5.485, 22.696], [0.435, 7.227, 19.16], [9.432, 2.463, 18.71], [1.925, 1.985, 24.074], [5.426, 0.228, 18.823], [8.467, 3.733, 24.451], [8.428, 1.989, 22.487], [9.748, 0.285, 16.365], [9.167, 0.242, 20.7], [3.18, 1.991, 22.49], [5.683, 3.569, 17.054], [9.838, 3.734, 22.979], [2.9, 1.975, 20.326], [9.425, 5.545, 18.72], [7.96, 5.955, 17.211], [8.341, 2.13, 20.35], [5.703, 8.983, 22.687], [1.484, 7.385, 14.682], [9.623, 3.815, 20.856], [3.179, 8.982, 22.494], [3.216, 3.734, 24.449], [8.425, 5.483, 22.494], [1.924, 5.483, 24.079], [2.905, 9.005, 20.286], [1.783, 3.754, 20.707], [8.355, 8.843, 20.379], [1.924, 8.982, 24.077], [0.441, 3.813, 19.217], [8.467, 0.236, 24.441], [8.465, 7.234, 24.452], [7.173, 8.982, 24.075], [9.645, 7.159, 20.85], [9.841, 0.234, 22.974], [6.026, 3.733, 24.5], [3.175, 5.483, 22.492], [7.175, 1.985, 24.071], [3.215, 7.233, 24.447], [4.591, 0.234, 22.976], [6.028, 0.236, 24.5], [0.775, 3.732, 24.506], [2.972, 5.498, 20.376], [7.173, 5.482, 24.077], [6.766, 9.284, 19.304], [5.573, 3.717, 19.054], [0.778, 0.235, 24.5], [0.775, 7.236, 24.51], [6.025, 7.234, 24.503], [4.247, 1.997, 18.788], [6.832, 5.457, 18.88], [4.39, 0.199, 20.757], [4.587, 3.734, 22.975], [8.427, 8.98, 22.492], [4.311, 3.728, 20.785], [4.275, 8.877, 18.698], [0.453, 1.986, 22.687], [4.588, 7.232, 22.976], [7.07, 3.733, 20.567], [5.628, 7.253, 19.172], [7.09, 7.176, 20.612], [1.523, 5.493, 18.762], [9.134, 7.135, 16.223], [0.264, 0.248, 18.51], [5.752, 0.022, 16.902], [3.539, 6.636, 13.208], [8.279, 4.41, 16.12], [3.303, 2.756, 16.355], [4.418, 2.38, 13.968], [6.242, 3.94, 14.6], [10.004, 5.472, 14.839], [9.394, 8.575, 18.716], [7.918, 9.205, 16.445], [7.577, 2.031, 14.266], [0.312, 9.724, 14.461], [4.232, 8.725, 16.218], [7.962, 2.034, 16.722], [1.643, 8.694, 18.596]]}, "run_times": ["melt and quench of 2 cells with the learned potential PET-MAD, 64 runs (160 atoms): 2,636 to 7,212 s each on 4 vCPUs (AMD EPYC, Intel Xeon).", "r²SCAN relaxation, 127 runs (160 atoms): 93 to 1,221 s each on 16 vCPUs (AMD EPYC, Intel Xeon).", "HSE06 single point, 4 runs (160 atoms): 686 to 1,504 s each on 16 vCPUs (AMD EPYC, Intel Xeon)."]}